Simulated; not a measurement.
{"formula": "MnAlW2O8", "space_group": "P-1", "property": "refractive index and optical absorption", "method": {"name": "r²SCAN+U by independent particles, moved to HSE06's gap, without excitons, local fields, phonons or spin–orbit coupling", "program": "dft", "known_error": "We have no test on magnets, and in our tests on 54 other crystals with direct gaps over 1.2 eV, it missed the refractive index measured below the gap by 3% on average."}, "notes": ["In a magnet one shift for all transitions is crude, and those within an ion's own shell, which colour many such crystals, are missing. If p, d or f levels of W form a band edge, spin–orbit coupling mixes them, which can brighten a weak or forbidden transition, though not one that parity forbids, and can shrink the spread between polarisations.", "Spin–orbit coupling, which is left out, may change the gap and this spectrum.", "The onsets share the error of HSE06's gap. In our tests on 44 magnetic insulators of 3d metals, HSE06 missed the measured gap, mostly an edge of absorption, by 0.7 eV on average, and was usually too wide.", "The remaining notes are on the crystal's structure and ground state.", "The gap in r²SCAN+U may be too narrow, but a U on Mo or W can also open a gap in a crystal that is really a metal.", "The magnetic orders were compared without spin–orbit coupling, which is strong on W, and can change which is lowest.", "r²SCAN+U can choose the wrong magnetic order, or give one to a crystal that really has none."], "caution": "Some of these results are doubtful; see the notes after them.", "values": {"refractive_index_at_long_wavelengths": 2.45, "electronic_permittivity": 5.99, "refractive_index_at_589_nm": 2.66, "refractive_index_at_589_nm_by_polarisation": {"at 36° from a": 2.48, "at 33° from b": 2.65, "at 51° from c": 2.83}, "birefringence_at_long_wavelengths": 0.192, "birefringence_at_589_nm": 0.346, "abbe_number": null, "onset_of_direct_absorption_at_1_per_μm_eV": 1.33, "onset_above_band_gap_eV": 0.3, "onset_of_direct_absorption_at_10_per_μm_eV": 2.22, "direct_absorption_at_589_nm_per_μm": 8.2, "efficiency_of_an_ideal_solar_cell_0.5_μm_thick_by_direct_absorption_percent": 24.3}, "structure": {"cell": {"a": 5.015, "b": 5.603, "c": 9.17, "alpha": 90.35, "beta": 88.59, "gamma": 88.92}, "sites": [["Mn", "2i", 0.2447, 0.1538, 0.2592], ["Al", "2i", 0.2533, 0.1626, 0.7402], ["W", "2i", 0.2444, 0.6766, -0.0028], ["W", "2i", 0.2449, 0.6621, 0.496], ["O", "2i", 0.0594, 0.3853, 0.1095], ["O", "2i", 0.0667, 0.8546, 0.1355], ["O", "2i", 0.0811, 0.3818, 0.6227], ["O", "2i", 0.1275, 0.8918, 0.6312], ["O", "2i", 0.3797, 0.8981, 0.8767], ["O", "2i", 0.4141, 0.3871, 0.3945], ["O", "2i", 0.4268, 0.3861, 0.8915], ["O", "2i", 0.4266, 0.8609, 0.3548]], "relaxed_in": "r²SCAN+U (U = 1.7 eV on Mn and 3 eV on W)", "starting_structure": "a calculated one from the Materials Project"}, "ground_state": {"method": "r²SCAN+U", "program": "dft", "energy_above_hull_meV_per_atom": 72, "magnetic_order": "antiferromagnetic"}, "notes_on_the_results": {"notes": ["Every transition is moved down by 0.14 eV, which makes the least direct gap 1.04 eV, as in HSE06. That is also its band gap, to within 0.02 eV.", "The transition across r²SCAN+U's least direct gap is forbidden or nearly so: its Kane energy 2|p|²/m is under 0.01 eV. No transition at that point up to 3.0 eV higher has a mean Kane energy of 1 eV.", "Some polarisation reaches 1 per μm at 1.22 eV, and at 1.58 eV all of them do, a spread of 0.35 eV. The first polarisation lies at 39° from a and the last at 32° from b, 66° apart. In between, the strongest absorption falls back to 1.5 per μm, at 1.52 eV.", "Up to 8 eV, the mean ε₂, smoothed by 0.1 eV, has peaks of 2.3 at 2.4 eV and 5.2 at 5.5 eV.", "Light of 589 nm lies above the direct gap, so the index there is the real part of a complex one, which we haven't tested and which can change fast with the wavelength. The mean index doesn't rise from 656 nm to 486, where it is 2.63 and 2.43, so it has no Abbe number.", "Sunlight (AM1.5G) offers 46.9 mA/cm² above the band gap of 1.02 eV, of which a film 500 nm thick on a mirror, with no reflection at its front, absorbs 36.3. With only the radiative loss of a perfect absorber with that gap, a film's efficiency would be 24.3%.", "HSE06 can hold up moments and open a false gap in a compound of a 4d or 5d metal that is really a metal, as many ruthenates and molybdates are.", "The remaining notes are on the crystal's structure and ground state.", "A U works against bonds between atoms of Mo or W, and favours moments in their place. In this crystal, atoms of Mo or W have moments, and their polyhedra share edges or faces. Not all such neighbours really bond. But if these do, their moments, their couplings and the gap may be false, and a form with shorter bonds may be more stable. An oxide may also seem much more stable than it is: of 36 with such moments, the U lowered the energy above the hull in 28, and by over 100 meV per atom in 11."]}, "run_times": {"this_property": ["HSE06 single point with band energies, 2 runs (48 atoms, 16 k-points, bands at 6 k-points, spin-polarised): 82 to 89 s each on 32 vCPUs (AMD EPYC).", "PBEsol+U single point, 2 runs (48 atoms, 6 k-points, spin-polarised): 20 to 21 s each on 4 vCPUs (AMD EPYC).", "PBEsol+U search for the lowest filling of the orbitals (48 atoms, 6 k-points, spin-polarised, light settings): 3.7 min on 4 vCPUs (AMD EPYC).", "r²SCAN+U single point with independent-particle optics (48 atoms, 80 k-points, 20-point k-mesh for the optics, 369 bands, k·p interpolation between the k-points, spin-polarised): 2.6 min on 16 vCPUs (AMD EPYC).", "r²SCAN+U single point with independent-particle optics (48 atoms, 80 k-points, 1 k-point for the optics, 119 empty bands, spin-polarised): 4.2 min on 16 vCPUs (AMD EPYC).", "Together these used 3.6 vCPU-hours."]}}